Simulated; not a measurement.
{"formula": "Ho(OH)2Cl", "space_group": "P2_1/m", "property": "electric field gradients and quadrupole couplings", "method": {"name": "r²SCAN+rVV10", "program": "our DFT code", "known_error": "In our tests on 74 crystals, 83 quadrupole couplings of various elements lay typically 10% from the measured ones, and within 25% four times in five, though small ones can be far off."}, "notes": ["The gradients are for atoms at rest. Vzz is the tensor's principal value of largest size. A coupling is the size of eQVzz/h, for the isotope's tabulated quadrupole moment Q (Stone, IAEA, INDC(NDS)-0833, 2021). A site's number counts its element's sites in the structure's order.", "Our tests had no ²H. Where water or a CH₃, NH₃ or NH₄ group turns, a measured coupling is an average, and can be far smaller.", "Any hyperfine field from the 4f moments of Ho is left out.", "The remaining notes are on the crystal's structure and ground state.", "Ho is calculated as trivalent, with its 4f electrons held in the core, so their moment and levels are left out. Its PAW file is pslibrary's, regenerated with an added f projector that was set by agreement with VASP.", "The gap in r²SCAN+rVV10 is usually too narrow, but the 4f levels that are left out, above all Pr's and Tb's, can really lie inside a wide gap, and make the real one narrower still."], "values": {"sites": {"Ho": {"Vzz_1e21_V_per_m2": null}, "O1": {"Vzz_1e21_V_per_m2": 11.3, "asymmetry": 0.02, "isotope": "17O", "quadrupole_coupling_size_MHz": 6.98, "highest_NQR_line_MHz": 2.1}, "O2": {"Vzz_1e21_V_per_m2": 11.8, "asymmetry": 0.01, "isotope": "17O", "quadrupole_coupling_size_MHz": 7.28, "highest_NQR_line_MHz": 2.18}, "H1": {"Vzz_1e21_V_per_m2": 4.13, "asymmetry": 0.01, "isotope": "2H", "quadrupole_coupling_size_MHz": 0.285, "highest_NQR_line_MHz": 0.214}, "H2": {"Vzz_1e21_V_per_m2": 4.16, "asymmetry": 0.01, "isotope": "2H", "quadrupole_coupling_size_MHz": 0.287, "highest_NQR_line_MHz": 0.216}, "Cl": {"Vzz_1e21_V_per_m2": -4.73, "asymmetry": 0.52, "Vzz_axis": "at 75° to the line to its nearest atom, an H", "isotope": "35Cl", "quadrupole_coupling_size_MHz": 9.33, "highest_NQR_line_MHz": 4.87}}}, "structure": {"cell": {"a": 6.112, "b": 3.578, "c": 6.561, "beta": 106.97}, "sites": [["Ho", "2e", 0.2132, 0.25, 0.3863], ["O", "2e", 0.0506, 0.25, 0.6614], ["O", "2e", 0.6039, 0.25, 0.4095], ["H", "2e", 0.1496, 0.25, 0.8067], ["H", "2e", 0.6236, 0.25, 0.2683], ["Cl", "2e", 0.7321, 0.25, 0.9297]], "relaxed_in": "r²SCAN+rVV10", "starting_structure": "a measured one from the Crystallography Open Database"}, "ground_state": {"method": "r²SCAN+rVV10", "program": "our DFT code", "energy_above_hull_meV_per_atom": 0, "magnetic_order_without_4f_moments": "none"}, "notes_on_the_results": {"notes": ["In 10²¹ V/m², Vzz comes out as +16.9 (asymmetry 0.05) at Ho. That isn't given as a value, since the 4f electrons are frozen as a round shell, which leaves out their own gradient.", "By Löwdin's projections, Cl's p orbital along the axis of Vzz holds 1.90 electrons, and the two across it 1.82 each on average. These counts move charge from anions to cations, so they compare only between sites with like neighbours, and to about 0.03 electron. In our tests an imbalance of under 0.2 electron followed the gradient poorly."]}, "run_times": {"this_property": ["Our DFT code, r²SCAN+rVV10 single point with electric field gradients (12 atoms, 280 k-points): 7 s on 16 vCPUs (AMD EPYC).", "Our DFT code, r²SCAN+rVV10 single point (12 atoms, 280 k-points): 6 s on 16 vCPUs (AMD EPYC).", "Together these used 3.5 vCPU-minutes."]}}